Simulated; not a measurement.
{"material": "GaN with Mg on 8.33% of the cation sites and Si on 8.33% of the cation sites, as a (0001) film at +2% biaxial strain", "series": ["GaN with 4 Mg on cation sites and 4 X on cation sites, in a cell of 48 formula units, as a film at +2% strain: the element X changes", "GaN with 4 Mg on cation sites and 4 Si on cation sites, in a cell of 48 formula units, as a film: the strain changes", "GaN with 4 X on cation sites and 4 Si on cation sites, in a cell of 48 formula units, as a film at +2% strain: the element X changes", "GaN with n Mg on cation sites and n Si on cation sites, in a cell of 48 formula units, as a film at +2% strain: the number n changes"], "method": "Plane-wave PAW DFT in our DFT code, with static nuclei, in a neutral periodic cell of 48 formula units, Ga40Mg4Si4N48. Structures were searched with the learned potential PET-MAD, which also proposed the steps, and relaxed on r²SCAN+rVV10's forces at the k-point (¼, ¼, ¼). Values in r²SCAN, PBEsol and LDA are each relaxed again in that functional, on its own lattice, and HSE06's are single points on the r²SCAN+rVV10 structures. Energies, gaps and charges are taken on four k-points that include Γ, after a search for lower electronic states, which also tries spin in the main method, and in the others if the gap is narrow. A gap is between the last filled and the first empty level there, a defect's included. The smooth cutoff is centred at 570 eV, or 510 eV in HSE06. The film is a bulk cell with no surfaces, whose plane is held at this strain from the same composition's stress-free wurtzite phase (positive is tensile). Its height is free. The cations are in one fixed quasi-random arrangement. Coordinations are Hoppe's effective ones, with their weighted bond lengths. The layered structure is the wurtzite's own cell, relaxed with each column's mean buckling held at zero, so it needn't be a minimum. Two cells' levels are lined up by the mean electrostatic potential at their N atoms. There is no vibrational, surface or interface energy.", "known_errors": ["The checks against measurements give mean differences, for r²SCAN+rVV10 unless another method is named. Our marks were set beforehand. A value's is in brackets, and changes between compositions or stresses have to be within 50% of their size, with 80% going the right way.", "The lattice constant a, against AlScN and GaScN films: 0.8% off on 13 values (mark 1%); the changes are 31% off; 9 of 9 go the right way. This met our marks.", "The ratio c/a, against AlScN, AlBN, GaScN and ZnMgO films: 0.9% off on 20 values (mark 1.5%); the changes are 33% off; 12 of 12 go the right way. This met our marks.", "The HSE06 gap, against AlScN, AlBN, AlYN and ZnMgO films: 12% off on 13 values (mark 10%); the changes are 39% off; 7 of 8 go the right way. This missed our marks.", "The dopant's share past which rock salt is lower than wurtzite, against where it first appears in films: 33% off on 4 values (mark 25%). This missed our marks. It's 49% against 35 to 40% in AlScN, 37% against 58% in ZnMgO, and 19% against 30% in AlCrN.", "Other dopants weren't checked, nor the effects of vacancies or strain.", "VASP's r²SCAN+rVV10 differs by 1% on 7 energies (of 339 meV per formula unit on average).", "In undoped crystals, on 33 energies (of 350 meV per formula unit on average), the differences from the RPA are 3% for r²SCAN+rVV10, 5% for r²SCAN, 9% for PBEsol, 6% for LDA and 4% for HSE06.", "A doped cell's stress-free phases are searched twice, the second time harder. So a lower form may remain.", "Another quasi-random arrangement of the dopants changed 36 energies between phases by 5% on average, and 27 meV per formula unit at most."], "energy_over_the_wurtzite_phase_meV_per_formula_unit": {"layered hexagonal (held flat)": {"r²SCAN+rVV10": 444.6, "r²SCAN": 446.7, "PBEsol": 420.0, "LDA": 435.7, "HSE06": 452.8, "methods_agree_on_the_sign": "yes"}}, "lowest_of_these": {"r²SCAN+rVV10": "wurtzite", "r²SCAN": "wurtzite", "PBEsol": "wurtzite", "LDA": "wurtzite", "HSE06": "wurtzite"}, "changes": {"from": "GaN with Mg on 8.33% of the cation sites and Si on 8.33% of the cation sites, as a (0001) film at 0% biaxial strain", "the layered hexagonal (held flat) phase's energy over the wurtzite phase's, in meV per formula unit": {"r²SCAN+rVV10": -99.0, "r²SCAN": -91.8, "PBEsol": -95.6, "LDA": -102.0, "HSE06": -94.4, "methods_agree_on_the_sign": "yes"}, "the wurtzite phase's gap, in eV": {"r²SCAN+rVV10": -0.11, "r²SCAN": -0.11, "PBEsol": -0.1, "LDA": -0.11, "HSE06": -0.14, "methods_agree_on_the_sign": "yes"}, "the wurtzite phase's last filled and first empty levels, in eV": {"HSE06": [-0.06, -0.19]}}, "phases": {"wurtzite": {"search": "PET-MAD relaxed 17 starts, of which 17 kept this phase, and r²SCAN+rVV10 refined 1.", "r²SCAN+rVV10": {"a_A": 3.233, "c_A": 5.106, "c_over_a": 1.579, "mean_u": 0.382, "least_and_most_buckling_of_a_column_A": [0.53, 0.69], "volume_per_cation_site_A3": 23.11, "by_element": {"Ga": {"coordination": 3.9, "bond_A": 1.959, "bader_charge_e": 1.66}, "Mg": {"coordination": 4.0, "bond_A": 2.054, "bader_charge_e": 1.7}, "Si": {"coordination": 3.9, "bond_A": 1.797, "bader_charge_e": 3.12}, "N": {"coordination": 3.8, "bond_A": 1.943, "bader_charge_e": -1.78}}, "mean_stress_in_the_plane_GPa": 8.0}, "r²SCAN": {"a_A": 3.24, "c_A": 5.117}, "PBEsol": {"a_A": 3.239, "c_A": 5.118}, "LDA": {"a_A": 3.209, "c_A": 5.073}, "gap_eV": {"r²SCAN+rVV10": 2.14, "r²SCAN": 2.14, "PBEsol": 1.66, "LDA": 1.88, "HSE06": 3.01}}, "layered hexagonal (held flat)": {"r²SCAN+rVV10": {"a_A": 3.233, "c_A": 4.777, "c_over_a": 1.478, "mean_u": 0.5, "least_and_most_buckling_of_a_column_A": [0.0, 0.0], "volume_per_cation_site_A3": 21.62, "by_element": {"Ga": {"coordination": 3.3, "bond_A": 1.895, "bader_charge_e": 1.7}, "Mg": {"coordination": 3.7, "bond_A": 2.0, "bader_charge_e": 1.7}, "Si": {"coordination": 3.7, "bond_A": 1.774, "bader_charge_e": 3.13}, "N": {"coordination": 3.3, "bond_A": 1.885, "bader_charge_e": -1.82}}, "mean_stress_in_the_plane_GPa": -9.3}, "r²SCAN": {"a_A": 3.24, "c_A": 4.814}, "PBEsol": {"a_A": 3.239, "c_A": 4.787}, "LDA": {"a_A": 3.209, "c_A": 4.738}, "gap_eV": {"r²SCAN+rVV10": 2.07, "r²SCAN": 2.02, "PBEsol": 1.56, "LDA": 1.83, "HSE06": 2.9}, "last_filled_and_first_empty_levels'_shifts_from_the_wurtzite_phase_eV": {"HSE06": [0.44, 0.32]}}}, "r²SCAN+rVV10_structure_of_the_wurtzite_phase": {"cell_A": [[9.699, 0.0, 0.0], [0.0, 11.199, 0.0], [0.0, 0.0, 10.212]], "fractional_positions": {"Ga": "0.9991 0.9981 0.9993; 0.1677 0.2494 0.9972; 0.0009 0.1684 0.2501; 0.1655 0.4155 0.2511; 0.0016 0.9991 0.5016; 0.1700 0.2494 0.5024; 0.9990 0.1676 0.7507; 0.1686 0.4170 0.7452; 0.0000 0.4986 0.9970; 0.1717 0.7483 0.9988; 0.9981 0.6633 0.2515; 0.1682 0.9165 0.2525; 0.0015 0.5016 0.5016; 0.1607 0.7515 0.5023; 0.0005 0.6682 0.7510; 0.1667 0.9168 0.7516; 0.3347 0.9975 0.9979; 0.5010 0.2534 0.9980; 0.3336 0.1676 0.2508; 0.4975 0.4176 0.2514; 0.4957 0.2485 0.5043; 0.3353 0.1625 0.7508; 0.3338 0.5026 0.9984; 0.4974 0.7461 0.9967; 0.5039 0.9213 0.2527; 0.5049 0.7510 0.4991; 0.4986 0.9144 0.7519; 0.8313 0.2536 0.9979; 0.6641 0.1688 0.2515; 0.6653 0.9993 0.5035; 0.8330 0.2480 0.4999; 0.6652 0.1681 0.7512; 0.8328 0.4183 0.7478; 0.6666 0.5005 0.9962; 0.8321 0.7501 0.9982; 0.8289 0.9200 0.2531; 0.6658 0.5014 0.4997; 0.8347 0.7521 0.5008; 0.6682 0.6675 0.7475; 0.8351 0.9166 0.7517", "Mg": "0.3332 0.9992 0.5003; 0.4986 0.4177 0.7459; 0.3332 0.6671 0.7440; 0.6669 0.0008 0.9951", "Si": "0.3355 0.6594 0.2538; 0.3307 0.4985 0.4998; 0.8346 0.4182 0.2526; 0.6682 0.6628 0.2536", "N": "0.9985 0.9993 0.1916; 0.1664 0.2524 0.1895; 0.0010 0.1689 0.4398; 0.1769 0.4244 0.4413; 0.9999 0.0027 0.6918; 0.1662 0.2495 0.6922; 0.9983 0.1678 0.9436; 0.1679 0.4176 0.9400; 0.9870 0.4926 0.1956; 0.1830 0.7380 0.1984; 0.9975 0.6646 0.4388; 0.1592 0.9110 0.4377; 0.0001 0.4999 0.6899; 0.1581 0.7537 0.6885; 0.0012 0.6652 0.9470; 0.1655 0.9148 0.9458; 0.3346 0.9984 0.1917; 0.4998 0.2547 0.1921; 0.3323 0.1746 0.4373; 0.4869 0.4262 0.4432; 0.3324 0.9975 0.6996; 0.4991 0.2431 0.6900; 0.3341 0.1668 0.9439; 0.4992 0.4211 0.9509; 0.3308 0.5102 0.1959; 0.5017 0.7260 0.2020; 0.3333 0.6516 0.4302; 0.5071 0.9108 0.4378; 0.3246 0.4977 0.6662; 0.5093 0.7512 0.6842; 0.3330 0.6645 0.9446; 0.4939 0.9085 0.9435; 0.6677 0.0035 0.1958; 0.8314 0.2683 0.1954; 0.6653 0.1694 0.4416; 0.8339 0.4170 0.4261; 0.6682 0.0002 0.6945; 0.8340 0.2525 0.6888; 0.6674 0.1770 0.9405; 0.8337 0.4198 0.9398; 0.6818 0.5059 0.2019; 0.8172 0.7423 0.1959; 0.6697 0.6646 0.4254; 0.8335 0.9173 0.4429; 0.6754 0.5044 0.6842; 0.8346 0.7499 0.6897; 0.6669 0.6656 0.9412; 0.8413 0.9109 0.9403"}}, "run_times": ["one phase's search with PET-MAD, and its r²SCAN+rVV10 relaxations in our DFT code, 2 runs (96 atoms): 76 to 156 s each on 8 vCPUs (AMD EPYC).", "one phase's r²SCAN+rVV10 relaxations in our DFT code as a clamped film, with starts and steps from PET-MAD (96 atoms): 167 s on 8 vCPUs (Intel Xeon).", "one route's r²SCAN+rVV10 relaxations and elastic bands in our DFT code, with starts and steps from PET-MAD (96 atoms): 656 s on 8 vCPUs (AMD EPYC 9755).", "r²SCAN+rVV10 single points in our DFT code, with a search for lower electronic states and Bader charges (96 atoms): 463 s on 8 vCPUs (AMD EPYC 9755).", "the phases, bands and saddle relaxed again in r²SCAN, in our DFT code, with steps from PET-MAD (96 atoms): 554 s on 8 vCPUs (AMD EPYC 9755).", "r²SCAN single points in our DFT code, with a search for lower electronic states (96 atoms): 121 s on 8 vCPUs (AMD EPYC 9755).", "the phases, bands and saddle relaxed again in PBEsol, in our DFT code, with steps from PET-MAD (96 atoms): 587 s on 8 vCPUs (AMD EPYC 9755).", "PBEsol single points in our DFT code, with a search for lower electronic states (96 atoms): 71 s on 8 vCPUs (AMD EPYC 9755).", "the phases, bands and saddle relaxed again in LDA, in our DFT code, with steps from PET-MAD (96 atoms): 447 s on 8 vCPUs (AMD EPYC 9755).", "LDA single points in our DFT code, with a search for lower electronic states (96 atoms): 80 s on 8 vCPUs (AMD EPYC 9755).", "HSE06 single points in our DFT code, with a search for lower electronic states (96 atoms): 33 s on one H100."]}